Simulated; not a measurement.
{"formula": "InSb", "space_group": "P6_3mc", "property": "point defect", "of": {"defect": "Sb on In's site"}, "method": {"name": "HSE06 supercell at one k-point, with the atoms held where r²SCAN+rVV10 left them after a search in PBEsol, and corrected for its size", "program": "VASP 6.6.1, with our DFT code for the band gap and the permittivities, and pydefect 0.10.1 for the correction", "known_error": "This sort of defect wasn't checked systematically, but donors' levels deeper than 0.1 eV were 0.3 eV from measured ones on average, and anion vacancies' 0.5 eV."}, "notes": ["Only the nearest neighbours are listed, so longer bonds may be left out.", "The remaining notes are on the crystal's structure and ground state.", "A real form can lie above another if it is made at high pressure or temperature. DFT can also misrank two forms, as r²SCAN puts rutile above anatase, and hcp Co above bcc.", "With spin–orbit coupling a gap in r²SCAN+rVV10 is usually too narrow, so it needn't be nearer the real one than the gap without."], "caution": "Some of these results are doubtful; see the notes after them.", "values": {"host_band_gap_eV": 0.37, "stable_charges": [2, 1, 0], "further_charges_may_be_stable": true, "transition_levels": [{"charges": "+2/+1", "above_valence_band_eV": 0.22, "below_conduction_band_eV": 0.15}, {"charges": "+1/0", "above_valence_band_eV": null, "below_conduction_band_eV": null}]}, "structure": {"cell": {"a": 4.597, "c": 7.575}, "sites": [["In", "2b", "1/3", "2/3", 0], ["Sb", "2b", "1/3", "2/3", 0.3737]], "relaxed_in": "r²SCAN+rVV10", "starting_structure": "a calculated one from the Materials Project"}, "ground_state": {"method": "r²SCAN+rVV10", "program": "our DFT code", "energy_above_hull_meV_per_atom": 9, "magnetic_order": "none"}, "notes_on_the_results": {"notes": ["Charges from +2 to −4 were calculated, in a supercell of 48 atoms whose images lie 11.9 Å apart. There, at one mean-value k-point, away from Γ, VASP relaxed 26 defect structures with PBEsol, and then, with r²SCAN+rVV10, the best at each charge that the defect held. A relaxation stops, often at its first step in the second functional, once it is predicted to gain under 4 meV more in the first or 8 meV in the second, and that gain is counted. One that runs out of steps may have up to 50 meV left. The size correction (after Kumagai and Oba) uses a static permittivity of 14.0 to 15.3 by axis, from our DFT code's perturbation theory with r²SCAN. That functional gives this crystal a direct gap of only 0.14 eV, so the permittivity is a rough one, from a coarse k-mesh that avoids the points of high symmetry.", "VASP then ran HSE06 on three of the defect's structures and on the perfect cell, with the atoms held. Those are the states that were stable in r²SCAN or might become so, and the hybrid hasn't tested any other charge. The valence-band top is the perfect cell's highest level, moved by r²SCAN's step from its k-point to the true top, and the gap of 0.4 eV is HSE06's by our DFT code. Spin–orbit coupling is left out, and may narrow that gap by up to a few tenths of an eV.", "As the Fermi level rises through the gap, the defect's charge goes from +2 to +1, then 0. (+2/+1) lies 0.22 eV above the valence-band top and 0.15 eV below the conduction-band bottom. (+1/0) isn't settled: at a charge of 0, a further electron may well be held like the one before it, but this method can't show by how much. It isn't known whether the defect can turn negative.", "Counting from the valence-band top, the study from r²SCAN+rVV10's energies, in the same gap, has (+2/+1) at 0.07 eV; (+1/0) at 0.35 eV.", "At a charge of +2, it has 4 Sb at 2.84 to 2.88 Å, where In had 4 Sb at 2.82 Å. At a charge of +1, with one unpaired electron and 81% of the atoms' spin on five Sb, it has 4 Sb at 2.90 to 2.94 Å, where In had 4 Sb at 2.82 Å.", "That near the valence-band top, and at so high a charge, (+2/+1) may not lie in the gap at all, given the error of the correction for the cell's size.", "These further numbers aren't settled. By HSE06's own states, at +2, +1 and 0, (+1/0) lies 0.24 eV inside the conduction band.", "The remaining notes are on the crystal's structure and ground state.", "The crystal lies 9 meV per atom above another structure of this formula, a measured one (COD 9008853) in space group F-43m.", "In r²SCAN+rVV10, a gap as narrow as this crystal's is often half the real one, or less."]}, "run_times": {"this_property": ["Our DFT code, r²SCAN single point, 2 runs (4 atoms): 12 s (75 k-points) and 14 s (320 k-points) on 4 vCPUs (Intel Xeon).", "Our DFT code, r²SCAN single point with band energies, 3 runs (4 atoms, 196 k-points): from 5 s (bands at 4 k-points) to 25 s (bands at 90 k-points) on 4 vCPUs, summing to 43 s.", "Our DFT code, HSE06 single point (4 atoms, 144 k-points): 15 s on 16 vCPUs (AMD EPYC).", "Our DFT code, HSE06 single point with band energies, 2 runs (4 atoms, 144 k-points, bands at 3 k-points): 29 to 39 s each on 16 vCPUs.", "Our DFT code, r²SCAN DFPT permittivity and Born charges with their ground state (4 atoms, 75 k-points): 98 s on 4 vCPUs (AMD EPYC).", "Our DFT code, r²SCAN DFPT Γ-point phonons with their ground state (4 atoms, 75 k-points): 3.7 min on 4 vCPUs (AMD EPYC).", "pydefect, finite-size charge corrections, 29 runs: 2 to 3 s each on 4 vCPUs, summing to 64 s.", "Its runs, timed or not, include those on the perfect crystal, and the semilocal search for the defect's structures."]}}